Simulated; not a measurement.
{"formula": "InSn2Bi", "space_group": "Pmmn", "property": "relaxed structure and formation energy", "method": {"name": "r²SCAN+rVV10", "program": "dft", "known_error": "On compounds with a large volume per atom in our tests, it missed measured formation enthalpies by 0.06 eV per atom and volumes by 1.7% on average. Its competing phases and elements may have used one too. Put on one zero, their energies agreed within 0.13 meV per atom in nine of ten, but about one magnetic run in fifty ended in another state."}, "notes": ["The values with spin–orbit coupling rest on a further run, with no atom moved. All the others leave it out.", "The hull is built from a list of measured and predicted phases of these elements, in the same method. Most of those were relaxed by a learned potential and then loosely by DFT, which in a few left the potential's cell as it was.", "Without spin–orbit coupling, which lowers free atoms of Tl, Pb, Bi and Po, the cohesive energy is too high.", "The states at the Fermi level are averaged over about 0.1 eV.", "A label such as Sn1 counts that element's sites, in the structure's order.", "The formation energy is relative to fcc In, grey Sn and rhombohedral Bi.", "Our list of phases has no other structure of this formula, so none was compared."], "structure": {"origin_choice": 2, "cell": {"a": 3.284, "b": 6.121, "c": 11.2}, "sites": [["In", "2a", 0.25, 0.25, 0.134], ["Sn", "2a", 0.25, 0.25, 0.6181], ["Sn", "2b", 0.25, 0.75, 0.6238], ["Bi", "2b", 0.25, 0.75, 0.1221]], "relaxed_in": "r²SCAN+rVV10", "before_relaxation": {"source": "a calculated one from the Alexandria database", "space_group": "P2_1/m", "cell": {"a": 3.375, "b": 6.246, "c": 11.185, "beta": 90.7}, "sites": [["In", "2e", 0.2121, 0.25, 0.3611], ["Sn", "2e", 0.23, 0.25, 0.8725], ["Sn", "2e", 0.7407, 0.25, 0.1164], ["Bi", "2e", 0.7138, 0.25, 0.6185]]}}, "values": {"formation_energy_eV_per_atom": 0.048, "energy_above_hull_meV_per_atom": 68, "cohesive_energy_eV_per_atom": 2.98, "band_gap_eV": 0.0, "states_at_fermi_level_per_eV_per_atom": 0.45, "unenhanced_sommerfeld_coefficient_mJ_per_K2_per_mol_of_atoms": 1.05, "density_g_per_cm3": 8.28, "volume_Å3_per_atom": 28.14, "magnetic_order": "none", "formation_energy_with_spin_orbit_eV_per_atom": 0.05, "band_gap_with_spin_orbit_eV": 0.0, "states_at_fermi_level_with_spin_orbit_per_eV_per_atom": 0.45, "dimensions_of_bonding": 3, "is_polar": false, "nearest_neighbours_Å": {"In–Bi": 3.06, "Sn–Sn": 3.06}, "neighbours": {"In": "4 Bi (2 at 3.06 and 2 at 3.30 Å), 2 Sn at 3.17 Å and 2 In at 3.28 Å", "Sn1": "6 Sn (2 at 3.06, 2 at 3.17 and 2 at 3.28 Å) and 2 Bi at 3.34 Å", "Sn2": "6 Sn (2 at 3.06, 2 at 3.17 and 2 at 3.28 Å) and 2 In at 3.17 Å", "Bi": "4 In (2 at 3.06 and 2 at 3.30 Å), 2 Bi at 3.28 Å and 2 Sn at 3.34 Å"}, "lowest_mixture_of_other_formulas": [{"formula": "InBi", "space_group": "F-43m", "share_of_atoms": 0.5, "formation_energy_eV_per_atom": -0.04, "structure_is_from": "the Materials Project"}, {"formula": "Sn", "share_of_atoms": 0.5}], "energy_above_that_mixture_meV_per_atom": 68}, "notes_on_the_results": {"notes": ["DFT reaches this structure both by itself and after a learned potential has taken the relaxation's first steps. No distortion of lower symmetry was looked for, except any that an order of spins or orbitals brings, so the crystal may be unstable against one.", "The crystal's relaxation began in space group P2_1/m with 8 atoms in the primitive cell, and ended within 0.03 Å of the higher symmetry of space group Pmmn.", "The InBi in the mixture lies 13 meV per atom below a measured form, which is in space group P4/nmm (COD 9008957).", "No lower state came from starting with parallel or opposed spins."]}, "run_times": {"relaxation_and_ground_state": ["The learned potential PET-MAD, first guess at the structure, which DFT may not use (8 atoms): 12 s on 4 vCPUs (AMD EPYC).", "r²SCAN+rVV10 single point, 6 runs (8 atoms): from 11 s (150 k-points, light settings) to 14 s (160 k-points, light settings) on 4 vCPUs (AMD EPYC), summing to 76 s.", "r²SCAN+rVV10 single point, 7 runs (spin-polarised, light settings): from 5 s (8 atoms, 150 k-points) to 25 s (16 atoms, 72 k-points) on 16 vCPUs, summing to 84 s.", "r²SCAN+rVV10 relaxation, 4 runs (8 atoms): from 8 s (72 k-points, 5 steps) to 24 s (396 k-points, 7 steps) on 16 vCPUs (AMD EPYC), summing to 62 s.", "r²SCAN+rVV10 single point with band energies (8 atoms, 192 k-points, bands at 291 k-points): 18 s on 16 vCPUs (AMD EPYC).", "r²SCAN+rVV10 single point with density of states (8 atoms, 84 k-points, 672-point k-mesh for the density of states): 8 s on 16 vCPUs (AMD EPYC).", "r²SCAN+rVV10+SOC single point with density of states (8 atoms, 84 k-points, 672-point k-mesh for the density of states): 33 s on 16 vCPUs (AMD EPYC).", "Together these used 61 vCPU-minutes."]}}